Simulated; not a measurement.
{"formula": "CoPt(NH3)4(C2O4)2·4H2O", "space_group": "I222", "property": "band gap", "method": {"name": "HSE06, without phonons or spin–orbit coupling, but for the values that name the coupling", "program": "dft", "known_error": "In our tests on 44 magnetic insulators of 3d metals, HSE06 missed the measured gap, mostly an edge of absorption, by 0.7 eV on average, and was usually too wide."}, "notes": ["The least direct gap is taken within one spin.", "HSE06's band edges were sought on its k-mesh, at points where the ground state's bands lie at or near their edges, and where its own levels pointed to a narrower gap. So a place that symmetry doesn't fix is usually taken from those bands, and is only rough.", "Excitations within a partly filled d shell can absorb light far below this gap.", "That is with the moments along c, and is only an estimate, since a magnet's band edges may be other states in the two methods.", "Coordinates of k are in the reciprocal axes of the conventional cell.", "The remaining notes are on the crystal's structure and ground state.", "r²SCAN+U+rVV10 can choose the wrong magnetic order, or give one to a crystal that really has none."], "caution": "The crystal's structure or ground state is in some doubt; see the notes after the results.", "values": {"band_gap_eV": 4.5, "gap_type": "between opposite spins", "valence_top_at": "zone-boundary point k = (0, 0, 1)", "conduction_bottom_at": "near k = (0.53, 0, 0)", "least_direct_gap_eV": 4.51, "least_direct_gap_at": "near k = (0.53, 0, 0)", "band_gap_with_spin_orbit_eV": 4.2, "sizes_of_the_largest_moments_within_atomic_spheres_μB": {"Co": 2.62}}, "structure": {"cell": {"a": 7.085, "b": 7.077, "c": 15.076}, "sites": [["N", "8k", 0.2074, 0.0025, 0.405], ["H", "8k", 0.0056, 0.3895, 0.3138], ["H", "8k", 0.1395, 0.4983, 0.5541], ["H", "8k", 0.1491, 0.0182, 0.3434], ["H", "8k", 0.2007, 0.387, 0.9125], ["H", "8k", 0.2124, 0.3821, 0.0959], ["Co", "2a", 0, 0, 0], ["Pt", "2c", 0, 0, 0.5], ["C", "8k", 0.0061, 0.11, 0.1821], ["O", "4e", 0.2834, 0, 0], ["O", "4j", 0, 0.5, 0.3533], ["O", "8k", 0.0039, 0.1899, 0.1068], ["O", "8k", 0.0176, 0.1884, 0.2555]], "relaxed_in": "r²SCAN+U+rVV10 (U = 2.3 eV on Co)", "starting_structure": "a calculated one from the Open Quantum Materials Database"}, "ground_state": {"method": "r²SCAN+U+rVV10", "program": "dft", "energy_above_hull_meV_per_atom": 47, "band_gap_eV": 3.49, "band_gap_with_spin_orbit_eV": 3.19, "magnetic_order": "ferromagnetic", "kind_of_order_is_decided_in_this_method": false}, "notes_on_the_results": {"notes": ["The valence top is in the minority spin, and the conduction bottom in the other.", "The gap with spin–orbit coupling is HSE06's, less the 0.30 eV that the coupling takes from the gap in r²SCAN+U+rVV10 on this structure.", "The remaining notes are on the crystal's structure and ground state.", "The magnetic order is undecided, since the lowest states are too close to rank with confidence. The spins lie 7.1 Å or more apart and hardly couple, so they would be paramagnetic at all but the lowest temperatures."]}, "run_times": {"this_property": ["HSE06 single point with band energies (42 atoms, 16 k-points, bands at 5 k-points, spin-polarised): 61 s on 16 vCPUs (AMD EPYC)."]}}